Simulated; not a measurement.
{"formula": "Ca3Fe2W2O12", "space_group": "Pm", "property": "phonon spectrum", "method": {"name": "harmonic phonons by finite displacements in r²SCAN+U", "program": "Our DFT code for the forces and phonopy 4.13 for the interpolation, with our own scripts for the force constants and sums", "known_error": "In our tests of r²SCAN, 11 of 136 crystals with a measured structure had an imaginary mode, and in 7 crystals whose lowest mode was at 20i to 73i cm⁻¹, VASP's lay within 9 cm⁻¹ of it."}, "notes": ["The force constants are from frozen waves at 8 distinct wavevectors, on a superlattice that is at least 10 Å across.", "The LO–TO splitting is from Born charges and ε∞ found by perturbation theory in our DFT code with PBEsol+U, on the crystal as relaxed in PBEsol+U, with a U of 3.5 eV on Fe and 6.2 eV on W, so the longitudinal modes and the highest frequency are less sure than the rest.", "The optical frequencies at Γ are without the shift of the longitudinal modes.", "The zone's boundary is listed only where a wave doubles the cell.", "The dispersion's lines are in the reciprocal axes of the conventional cell, and run from Γ up to the wave that doubles the primitive cell. A point with * is interpolated, which is least sure for the lowest branches, and can make a real mode imaginary. At ζ = 0 the longitudinal modes have their shift for that direction.", "A negative frequency is an imaginary one.", "Wavevectors q are in the reciprocal axes of the conventional cell.", "The values leave out spin–orbit coupling.", "The remaining notes are on the crystal's structure and ground state.", "In our tests on oxides, the gap in r²SCAN with a U missed measured ones by 0.5 eV on average, and was about as often too wide as too narrow.", "r²SCAN+U can choose the wrong magnetic order, or give one to a crystal that really has none."], "caution": "Some of these results are doubtful; see the notes after them.", "values": {"has_imaginary_modes": true, "most_imaginary_frequency_cm-1": -107, "most_imaginary_at": "Γ", "highest_frequency_cm-1": 895, "optical_frequencies_at_gamma_cm-1": [-107, 15, 68, 83, 94, 117, 124, 140, 159, 174, 190, 191, 197, 199, 201, 202, 216, 219, 227, 235, 238, 248, 252, 262, 269, 272, 309, 312, 313, 325, 329, 335, 359, 366, 390, 409, 420, 442, 455, 462, 479, 493, 520, 560, 572, 588, 607, 619, 628, 631, 672, 807, 869, 893], "highest_longitudinal_frequency_at_gamma_cm-1": 895, "frequencies_at_zone_boundary_cm-1": {"q = (0, 0, 1/2)": [-93, -70, 59, 64, 75, 91, 114, 122, 123, 135, 160, 161, 169, 175, 179, 184, 198, 206, 211, 212, 226, 228, 232, 252, 253, 261, 270, 282, 292, 298, 321, 325, 329, 330, 342, 367, 374, 408, 432, 433, 445, 455, 473, 479, 485, 524, 562, 570, 607, 621, 628, 630, 671, 730, 844, 880, 894], "q = (1/2, 0, 0)": [-21, 55, 83, 92, 98, 104, 114, 119, 124, 141, 145, 151, 169, 172, 183, 188, 198, 210, 211, 217, 243, 245, 245, 252, 262, 272, 279, 289, 292, 296, 305, 322, 326, 333, 341, 366, 399, 406, 408, 416, 435, 448, 483, 493, 513, 526, 538, 556, 562, 635, 639, 643, 677, 793, 831, 875, 888], "q = (1/2, 0, 1/2)": [38, 55, 76, 97, 102, 109, 112, 117, 126, 131, 143, 152, 167, 177, 186, 186, 208, 217, 220, 224, 244, 245, 248, 258, 260, 267, 283, 288, 296, 299, 311, 321, 330, 343, 346, 346, 377, 402, 407, 419, 442, 446, 473, 502, 516, 527, 537, 548, 556, 634, 640, 650, 679, 798, 828, 877, 895], "q = (0, 1/2, 1/2)": [39, 73, 81, 94, 100, 108, 130, 132, 135, 145, 178, 179, 186, 193, 198, 199, 212, 225, 234, 235, 249, 255, 262, 262, 267, 277, 285, 287, 289, 295, 303, 307, 313, 342, 362, 364, 383, 402, 416, 425, 437, 446, 453, 473, 479, 530, 537, 552, 587, 633, 642, 663, 667, 814, 826, 875, 884], "q = (0, 1/2, 0)": [61, 76, 88, 94, 106, 125, 126, 128, 137, 145, 157, 167, 174, 178, 189, 203, 211, 219, 224, 230, 235, 253, 255, 266, 277, 282, 294, 298, 300, 301, 310, 318, 326, 329, 341, 364, 379, 395, 419, 420, 446, 452, 460, 469, 475, 537, 549, 554, 587, 629, 633, 664, 664, 814, 825, 871, 876], "q = (1/2, 1/2, 0)": [66, 79, 84, 95, 97, 118, 125, 131, 136, 146, 150, 152, 158, 159, 164, 192, 207, 217, 218, 223, 224, 242, 245, 257, 266, 279, 283, 287, 298, 300, 308, 322, 360, 373, 377, 387, 394, 400, 400, 406, 418, 426, 477, 486, 496, 539, 549, 574, 584, 604, 619, 661, 671, 804, 806, 861, 869], "q = (1/2, 1/2, 1/2)": [79, 92, 96, 97, 108, 122, 125, 132, 132, 143, 145, 154, 160, 174, 185, 186, 214, 214, 217, 219, 228, 255, 257, 266, 270, 283, 289, 289, 301, 314, 330, 334, 354, 360, 371, 378, 389, 389, 399, 405, 419, 423, 477, 484, 494, 538, 545, 574, 584, 609, 622, 662, 673, 808, 811, 863, 874]}, "dispersion_cm-1": {"(ζ, 0, 0)": {"ζ = 0": [-107, 0, 0, 0, 15, 68, 83, 93, 117, 124, 142, 159, 175, 189, 191, 198, 201, 202, 215, 217, 219, 228, 238, 248, 252, 261, 263, 272, 301, 309, 313, 324, 329, 333, 337, 366, 390, 404, 420, 442, 454, 462, 479, 484, 493, 520, 560, 572, 589, 607, 620, 628, 672, 773, 815, 874, 893], "ζ = 1/4*": [-74, 13, 51, 70, 91, 94, 110, 110, 115, 138, 139, 161, 163, 174, 177, 192, 194, 205, 211, 226, 231, 239, 241, 250, 257, 268, 278, 290, 296, 299, 312, 313, 322, 337, 351, 372, 387, 391, 412, 433, 448, 455, 480, 492, 504, 528, 542, 561, 575, 626, 633, 634, 674, 782, 822, 874, 891], "ζ = 1/2": [-21, 55, 83, 92, 98, 104, 114, 119, 124, 141, 145, 151, 169, 172, 183, 188, 198, 210, 211, 217, 243, 245, 245, 252, 262, 272, 279, 289, 292, 296, 305, 322, 326, 333, 341, 366, 399, 406, 408, 416, 435, 448, 483, 493, 513, 526, 538, 556, 562, 635, 639, 643, 677, 793, 831, 875, 888]}, "(0, ζ, 0)": {"ζ = 0": [-104, 0, 0, 0, 66, 69, 83, 95, 117, 131, 140, 164, 174, 189, 197, 198, 199, 201, 214, 216, 227, 235, 237, 247, 249, 262, 268, 269, 309, 311, 312, 325, 328, 335, 359, 366, 390, 409, 414, 420, 444, 455, 462, 479, 493, 520, 560, 588, 590, 614, 619, 631, 672, 784, 807, 869, 893], "ζ = 1/4*": [-52, 47, 53, 87, 90, 101, 109, 113, 126, 134, 152, 173, 177, 188, 192, 194, 200, 205, 215, 227, 231, 236, 247, 258, 268, 268, 284, 299, 303, 306, 311, 316, 321, 334, 354, 361, 380, 401, 414, 426, 445, 455, 460, 471, 487, 528, 555, 571, 587, 615, 631, 650, 669, 798, 814, 868, 888], "ζ = 1/2": [61, 76, 88, 94, 106, 125, 126, 128, 137, 145, 157, 167, 174, 178, 189, 203, 211, 219, 224, 230, 235, 253, 255, 266, 277, 282, 294, 298, 300, 301, 310, 318, 326, 329, 341, 364, 379, 395, 419, 420, 446, 452, 460, 469, 475, 537, 549, 554, 587, 629, 633, 664, 664, 814, 825, 871, 876]}, "(0, 0, ζ)": {"ζ = 0": [-107, 0, 0, 0, 15, 68, 84, 93, 117, 124, 143, 159, 174, 190, 191, 198, 199, 202, 213, 219, 227, 235, 238, 248, 252, 261, 267, 272, 300, 309, 313, 317, 329, 331, 359, 366, 390, 405, 419, 437, 442, 455, 466, 479, 493, 520, 560, 572, 607, 619, 628, 630, 671, 719, 837, 873, 895], "ζ = 1/4*": [-102, -46, 37, 45, 73, 82, 84, 94, 126, 134, 153, 163, 173, 182, 183, 197, 199, 205, 208, 213, 217, 233, 235, 252, 258, 258, 269, 281, 294, 302, 319, 321, 326, 330, 356, 360, 391, 399, 428, 438, 441, 455, 470, 478, 490, 522, 561, 571, 607, 620, 628, 630, 671, 725, 840, 876, 895], "ζ = 1/2": [-93, -70, 59, 64, 75, 91, 114, 122, 123, 135, 160, 161, 169, 175, 179, 184, 198, 206, 211, 212, 226, 228, 232, 252, 253, 261, 270, 282, 292, 298, 321, 325, 329, 330, 342, 367, 374, 408, 432, 433, 445, 455, 473, 479, 485, 524, 562, 570, 607, 621, 628, 630, 671, 730, 844, 880, 894]}}, "density_of_states": {"bin_width_cm-1": 50, "percent_of_modes": [1, 6, 10, 10, 11, 11, 9, 7, 7, 6, 4, 4, 4, 3, 0, 1, 2, 4], "percent_imaginary": 0.7}, "mean_frequency_cm-1": null, "zero_point_energy_meV_per_atom": null, "vibrational_entropy_J_per_K_mol_atoms": null, "isochoric_heat_capacity_J_per_K_mol_atoms": null}, "structure": {"cell": {"a": 5.443, "b": 5.454, "c": 7.653, "beta": 90.16}, "sites": [["Ca", "1a", 0, 0, 0], ["Ca", "1a", 0.0213, 0, 0.4993], ["Ca", "1b", 0.5023, 0.5, 0.5037], ["Fe", "1a", 0.512, 0, 0.2527], ["Fe", "1b", 0.0151, 0.5, 0.7502], ["W", "1a", 0.5166, 0, 0.7613], ["W", "1b", 0.0151, 0.5, 0.2412], ["O", "1a", 0.4263, 0, 0.9959], ["O", "1a", 0.5966, 0, 0.5086], ["O", "1b", 0.0936, 0.5, 0.0087], ["O", "1b", 0.9277, 0.5, 0.4971], ["O", "2c", 0.2618, 0.2554, 0.3051], ["O", "2c", 0.2706, 0.242, 0.7018], ["O", "2c", 0.7675, 0.2366, 0.7911], ["O", "2c", 0.7886, 0.2424, 0.2167]], "relaxed_in": "r²SCAN+U (U = 2.5 eV on Fe and 3 eV on W)", "starting_structure": "a calculated one from the Alexandria database"}, "ground_state": {"method": "r²SCAN+U", "program": "our DFT code", "energy_above_hull_meV_per_atom": 70, "magnetic_order": "antiferromagnetic"}, "notes_on_the_results": {"notes": ["There are imaginary modes at 3 of the 8 wavevectors that were calculated. The lowest calculated mode is 107i cm⁻¹ at Γ. It has 67% of its kinetic energy on O and 32% on Ca. O moves furthest. So the crystal would distort at 0 K, unless zero-point motion prevents it. Heat can make such a structure stable, which harmonic phonons can't show.", "The sums over the modes don't count as values, since they need every mode to be real. With every imaginary mode, which is 0.7% of all, taken as a real one of the same size, the sums over the zone give a mean frequency of 346 cm⁻¹, a zero-point energy of 64.3 meV per atom, and at 298 K an entropy of 20.6 and a heat capacity of 19.4 J/(K·mol of atoms). The lowest gap in the spectrum runs from 679 to 719 cm⁻¹.", "The forces are those of its calculated antiferromagnetic order at 0 K.", "The remaining notes are on the crystal's structure and ground state.", "Learned potentials relaxed some other structures of this formula and put them higher, and DFT didn't calculate them, so one may still be lower."]}, "run_times": {"this_property": ["Our DFT code, r²SCAN+U single point, 287 runs (spin-polarised): from 35 s (38 atoms, 32 k-points) to 3.9 min (76 atoms, 16 k-points) on 16 vCPUs (Intel Xeon), summing to 8.2 h.", "Our DFT code, PBEsol+U single point (38 atoms, 24 k-points, spin-polarised): 61 s on 4 vCPUs (Intel Xeon).", "Our DFT code, PBEsol+U single point (38 atoms, 96 k-points, spin-polarised): 33 s on 16 vCPUs (AMD EPYC).", "Our DFT code, PBEsol+U relaxation (38 atoms, 24 k-points, spin-polarised, 6 steps): 28 s on 16 vCPUs (AMD EPYC).", "Our DFT code, PBEsol+U single point with band energies, 3 runs (38 atoms, 96 k-points, spin-polarised): from 78 s (bands at 35 k-points) to 2.2 min (bands at 57 k-points) on 16 vCPUs, summing to 5.3 min.", "Our DFT code, PBEsol+U DFPT permittivity and Born charges with their ground state (38 atoms, 32 k-points, further k-points of its own for the field's response, spin-polarised): 7.2 min on 16 vCPUs (Intel Xeon).", "phonopy, phonon spectrum and thermal properties from given force constants (19 atoms): 5 s on 4 vCPUs (AMD EPYC).", "phonopy, phonon density of states from given force constants (19 atoms): 2 s on 4 vCPUs (AMD EPYC).", "phonopy, phonon dispersion from given force constants (19 atoms): 1 s on 4 vCPUs (AMD EPYC).", "Together these used 135 vCPU-hours."]}}